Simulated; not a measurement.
{"formula": "CuAsF6", "space_group": "C2/m", "property": "band gap", "method": {"name": "HSE06, without phonons or spin–orbit coupling, but for the values that name the coupling", "program": "dft", "known_error": "In our tests on 80 compounds of Cu or Ag, HSE06 missed the measured gap by 0.35 eV on average, and was usually too narrow."}, "notes": ["The change that spin–orbit coupling makes to the gap is from HSE06 made self-consistent with it.", "Coordinates of k are in the reciprocal axes of the conventional cell."], "structure": {"cell": {"a": 9.121, "b": 5.528, "c": 5.29, "beta": 124.75}, "sites": [["Cu", "2a", 0, 0, 0], ["As", "2d", 0, 0.5, 0.5], ["F", "4i", 0.2744, 0, 0.3806], ["F", "8j", 0.051, 0.2734, 0.7756]], "relaxed_in": "r²SCAN", "starting_structure": "a calculated one, made by putting other elements into a structure from the Materials Project or the Crystallography Open Database and relaxing it with the learned potential PET-OMat"}, "values": {"band_gap_eV": 1.32, "gap_type": "direct", "valence_top_at": "Γ", "conduction_bottom_at": "Γ", "least_direct_gap_eV": 1.32, "band_gap_with_spin_orbit_eV": 1.29, "least_direct_gap_with_spin_orbit_eV": 1.29}, "ground_state": {"method": "r²SCAN", "program": "dft", "energy_above_hull_meV_per_atom": 98, "band_gap_eV": 0.06, "magnetic_order": "none"}, "notes_on_the_results": {"notes": ["The valence bands are as high at the zone-boundary point k = (1, 0, 0), to within 0.01 eV."]}, "run_times": {"this_property": ["HSE06 single point with band energies (8 atoms, 5×5×5 k-mesh, bands at 6 k-points): 17 s on 16 vCPUs (AMD EPYC).", "r²SCAN+SOC single point with band energies (8 atoms, 252 k-points, with a search for the band edges over many further k-points): 3 s on one H100 GPU.", "HSE06+SOC single point with band energies (8 atoms, 5×5×5 k-mesh, bands at 2 k-points): 37 s on 16 vCPUs (AMD EPYC 9R45).", "Together these used 14 vCPU-minutes and 3 s of an H100."]}}